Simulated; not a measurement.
{"formula": "(NH4)6Sb4(SO4)3F12", "space_group": "P3", "property": "the electronic and static permittivities, Born charges and optical vibrations at Γ", "method": {"name": "the dielectric response, starting from the crystal as relaxed in r²SCAN+D4", "program": "our DFT code", "run_in": "r²SCAN+D4", "as_run": ["Our DFT code calculated the response to a field by perturbation theory in r²SCAN, and the vibrations at Γ from displacements in r²SCAN+D4, for the relaxed crystal."], "by_quantity": ["birefringence: r²SCAN, of the electrons alone, at long wavelengths; in size", "electronic permittivity: r²SCAN", "refractive index: r²SCAN, of the electrons alone, at long wavelengths"], "in_general": "Perturbation theory gives the electronic permittivity and, except in most magnets, the Born charges. Where it can't take the ground state's functional, another stands in. Harmonic vibrations give the ions' part. Against measurements, r²SCAN's electronic permittivity was typically 5% off (HSE06's 2%), at worst 31% high or 66% low, and the top frequency 3%. Across 120 crystals, r²SCAN's static permittivity was typically 4% off below 20, and 21% above. Our DFT code gives the electrons' response and force constants. A repeat uses VASP. Our own scripts take slopes where runs give only forces or Berry phases, impose symmetry and sum rules, find the modes, and apply Gonze and Lee's formulas."}, "notes": ["Our DFT code calculated the response to a field by perturbation theory in r²SCAN, and the vibrations at Γ from displacements in r²SCAN+D4, for the relaxed crystal."], "caution": "Some of these results are doubtful; see the notes after them.", "values": {"electronic_permittivity": "2.55 (in r²SCAN)", "static_permittivity": null, "refractive_index": "1.598 (in r²SCAN)", "birefringence": "0.009 (in r²SCAN)", "lowest_optical_vibration_at_Γ_in_cm⁻¹": 19, "highest_vibration_at_Γ_without_the_longitudinal_shift_in_cm⁻¹": 3507, "highest_vibration_at_Γ_with_the_longitudinal_shift_in_cm⁻¹": 3508}, "structure": {"cell": {"a": 16.861, "c": 7.467}, "sites": [["N", "3d", 0.0182, 0.2676, 0], ["N", "3d", 0.0582, 0.4809, 0.7127], ["N", "3d", 0.1301, 0.7432, 0.4895], ["N", "3d", 0.269, 0.2356, 0.8014], ["N", "3d", 0.3893, 0.1202, 0.3749], ["N", "3d", 0.4574, 0.3958, 0.1683], ["H", "3d", 0.0065, 0.5638, 0.1849], ["H", "3d", -0.0074, 0.2168, 0.095], ["H", "3d", 0.0261, 0.7913, 0.7789], ["H", "3d", 0.0571, 0.2552, 0.9103], ["H", "3d", 0.0492, 0.4755, 0.5754], ["H", "3d", 0.0904, 0.6738, 0.4873], ["H", "3d", 0.0737, 0.5445, 0.7572], ["H", "3d", 0.0579, 0.3304, 0.058], ["H", "3d", 0.1097, 0.4682, 0.746], ["H", "3d", 0.09, 0.7718, 0.4615], ["H", "3d", 0.1807, 0.7642, 0.3955], ["H", "3d", 0.1607, 0.7647, 0.6122], ["H", "3d", 0.262, 0.175, 0.756], ["H", "3d", 0.2829, 0.2424, 0.9367], ["H", "3d", 0.3015, 0.0344, 0.9312], ["H", "3d", 0.3214, 0.2883, 0.7313], ["H", "3d", 0.3324, 0.1181, 0.3216], ["H", "3d", 0.3916, 0.0623, 0.3411], ["H", "3d", 0.4021, 0.3319, 0.1899], ["H", "3d", 0.387, 0.1241, 0.5111], ["H", "3d", 0.4473, 0.1759, 0.3283], ["H", "3d", 0.4343, 0.0015, 0.7703], ["H", "3d", 0.5083, 0.41, 0.2594], ["H", "3d", 0.4816, 0.4005, 0.0407], ["Sb", "1a", 0, 0, 0.0218], ["Sb", "1b", "1/3", "2/3", 0.4904], ["Sb", "1c", "2/3", "1/3", 0.4069], ["Sb", "3d", 0.0199, 0.1533, 0.5253], ["Sb", "3d", 0.2183, 0.721, 0.9888], ["Sb", "3d", 0.5067, 0.2053, 0.8938], ["S", "3d", 0.1239, 0.5089, 0.2566], ["S", "3d", 0.1965, 0.1728, 0.2509], ["S", "3d", 0.4991, 0.3671, 0.6205], ["O", "3d", 0.0145, 0.8207, 0.4371], ["O", "3d", 0.0389, 0.8792, 0.1332], ["O", "3d", 0.0367, 0.4474, 0.3453], ["O", "3d", 0.1258, 0.474, 0.0738], ["O", "3d", 0.1333, 0.6015, 0.2406], ["O", "3d", 0.201, 0.086, 0.2606], ["O", "3d", 0.2018, 0.5152, 0.3607], ["O", "3d", 0.2839, 0.247, 0.1859], ["O", "3d", 0.4173, 0.372, 0.5733], ["O", "3d", 0.4762, 0.2694, 0.6282], ["O", "3d", 0.5328, 0.4089, 0.8012], ["O", "3d", 0.5728, 0.4161, 0.4864], ["F", "3d", 0.058, 0.2657, 0.3956], ["F", "3d", 0.0964, 0.6469, 0.8777], ["F", "3d", 0.1033, 0.0316, 0.8567], ["F", "3d", 0.1049, 0.2353, 0.7152], ["F", "3d", 0.1612, 0.7756, 0.1227], ["F", "3d", 0.1904, 0.4275, 0.7956], ["F", "3d", 0.2341, 0.6504, 0.6548], ["F", "3d", 0.2486, 0.0719, 0.6397], ["F", "3d", 0.402, 0.2104, 0.9921], ["F", "3d", 0.4154, 0.1022, 0.7513], ["F", "3d", 0.4731, 0.1065, 0.0684], ["F", "3d", 0.5609, 0.2796, 0.242]], "relaxed_in": "r²SCAN+D4", "starting_structure": "one from the Crystallography Open Database (Waskowska and Lis, Acta Crystallographica C (39,1983-), 1988), to which we added H by geometry, and in which we moved one misplaced Sb site"}, "notes_on_the_results": {"notes": ["Electronic permittivity ε∞, with the ions held: 2.54 in the plane of a and b and 2.57 along c, with a mean of 2.55. Well below the gap and above the vibrations, the mean gives a refractive index of 1.598, and the birefringence is 0.009, with the higher index for a field along c.", "Born charges in e, as means over directions, with their range over an element's sites: N −0.68 to −0.57, H +0.42 to +0.59, Sb +3.48 to +3.71, S +3.56 to +3.60, O −1.70 to −1.54, F −1.24 to −0.99.", "The static permittivity is too unsure to count as a result. A polar vibration, at 26 cm⁻¹, is too near zero to tell whether the crystal would distort, since for such a vibration a real frequency under 45 cm⁻¹ can't be told from an imaginary one. As calculated, the static permittivity would be 10.8 in the plane of a and b and 8.53 along c, with a mean of 10.0. The polar vibrations' mean frequency, weighted by what each adds and taken over inverse squares, is only roughly 64 cm⁻¹. That leaves out those under 26 cm⁻¹, which together add only 0.08.", "Optical vibrations at Γ, without the longitudinal shift, run from 19 to 3507 cm⁻¹, and number 546. The lowest one's kinetic energy is 43% Sb, 18% F and 17% O, and the highest one's 92% H. With the field that a long polar wave brings, the highest frequency in any direction is 3508 cm⁻¹."], "on_the_method": {"caveats": ["The static permittivity is too unsure to count as a result. A polar vibration, at 26 cm⁻¹, is too near zero to tell whether the crystal would distort, since for such a vibration a real frequency under 45 cm⁻¹ can't be told from an imaginary one."]}}, "run_times": {"this_calculation": ["Our DFT code, r²SCAN+D4 finite-difference Γ-point phonons with their ground state (183 atoms, 9 k-points): 4.1 h on 16 vCPUs (AMD EPYC).", "Our DFT code, r²SCAN DFPT permittivity and Born charges with their ground state (183 atoms, 9 k-points, further k-points of its own for the field's response): 2.7 min on 16 vCPUs (Intel Xeon).", "Together these used 66 vCPU-hours."]}}